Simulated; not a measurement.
{"formula": "Co2RuGa4", "space_group": "I4/mmm", "property": "Mössbauer parameters", "of": {"nucleus": "99Ru"}, "method": {"name": "r²SCAN", "program": "dft", "known_error": "In our tests its isomer shifts missed 11 measured ones by 0.06 mm/s on average, of a range of 1.9."}, "notes": ["The parameters are for atoms at rest. Velocities are for the γ ray of 89.4 keV. The coupling is eQVzz, for the excited level's tabulated quadrupole moment Q of +231 mb (Stone, IAEA, INDC(NDS)-0833, 2021).", "The hyperfine field rests on the calculated magnetic order, leaves out its orbital and dipolar parts, which can be as large, and isn't given as a value. In our tests on two oxides, with parallel spins, it was 0.9 and 2.9 times the measured one.", "The isomer shift is against Ru metal, from the density at the nucleus by a straight line that is fitted to the measured shifts of 11 sites. Four of those are complex ions, which we calculated in salts of our own choice. We haven't compared this nucleus's calculated couplings with measured ones.", "The gradients are those of the magnetic state, whose order, uneven filling of the orbitals or slight distortion can give a site a gradient or an asymmetry that the structure's symmetry forbids.", "The remaining notes are on the crystal's structure and ground state.", "r²SCAN puts the magnetic metals Cr, Fe and Co too low in energy beside many of their compounds, so one that has been made can seem unstable, most of all where that element is among its competing phases.", "r²SCAN can give a metal moments that are too large, or that the real one lacks, and can choose the wrong order."], "caution": "The crystal's structure or ground state is in some doubt; see the notes after the results.", "structure": {"cell": {"a": 5.74, "c": 5.818}, "sites": [["Co", "4c", 0, 0.5, 0], ["Ru", "2a", 0, 0, 0], ["Ga", "8f", 0.25, 0.25, 0.25]], "relaxed_in": "r²SCAN", "starting_structure": "a calculated one from the Alexandria database"}, "values": {"sites": {"Ru": {"isomer_shift_mm_per_s": -0.46, "quadrupole_coupling_mm_per_s": -0.07, "Vzz_1e21_V_per_m2": -0.93, "asymmetry": 0, "Vzz_axis": "along c", "contact_hyperfine_field_T": null}}}, "ground_state": {"method": "r²SCAN", "program": "dft", "energy_above_hull_meV_per_atom": 84, "magnetic_order": "ferrimagnetic", "kind_of_order_is_decided_in_this_method": false}, "notes_on_the_results": {"notes": ["At Ru the calculation gives a contact hyperfine field of +2.1 T, counted as positive along the crystal's net spin moment.", "By Löwdin's projections, Ru's d orbitals hold 7.60 electrons, and dxy + dx²−y² − (dxz + dyz)/2 − dz² is −0.22, with z along the axis of Vzz. These counts move charge from anions to cations, so they compare only between sites with like neighbours, and to about 0.03 electron. A positive imbalance makes Vzz more positive, but uneven p orbitals, which aren't counted, often outweigh it.", "The remaining notes are on the crystal's structure and ground state.", "The magnetic order is undecided, since the lowest states are too close to rank with confidence."]}, "run_times": {"this_property": ["r²SCAN single point with electric field gradients, 2 runs (7 atoms, spin-polarised): 29 s (1,944 k-points) and 84 s (4,000 k-points) on 16 vCPUs.", "r²SCAN single point (7 atoms, 864 k-points, spin-polarised): 36 s on 4 vCPUs (AMD EPYC).", "Together these used 33 vCPU-minutes."]}}